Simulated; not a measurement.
{"formula": "LiCu2AsSe4", "space_group": "I-42m", "property": "electric field gradients and quadrupole couplings", "method": {"name": "r²SCAN", "program": "dft", "known_error": "In our tests on 74 crystals, 83 quadrupole couplings of various elements lay typically 10% from the measured ones, and within 25% four times in five, though small ones can be far off."}, "notes": ["The gradients are for atoms at rest. Vzz is the tensor's principal value of largest size. A coupling is the size of eQVzz/h, for the isotope's tabulated quadrupole moment Q (Stone, IAEA, INDC(NDS)-0833, 2021).", "The remaining notes are on the crystal's structure and ground state.", "r²SCAN puts Cu's and Ag's filled d levels too high, so such a compound's gap is typically 0.6 to 1.1 eV too narrow, and can close."], "values": {"sites": {"Li": {"Vzz_1e21_V_per_m2": 0.09, "asymmetry": 0.0, "isotope": "7Li", "quadrupole_coupling_size_MHz": 0.087, "highest_NQR_line_MHz": 0.044}, "Cu": {"Vzz_1e21_V_per_m2": -0.59, "asymmetry": 0.0, "Vzz_axis": "along c", "isotope": "63Cu", "quadrupole_coupling_size_MHz": 3.14, "highest_NQR_line_MHz": 1.57}, "As": {"Vzz_1e21_V_per_m2": 1.36, "asymmetry": 0.0, "isotope": "75As", "quadrupole_coupling_size_MHz": 10.2, "highest_NQR_line_MHz": 5.1}, "Se": {"Vzz_1e21_V_per_m2": 46.1, "asymmetry": 0.26}}}, "structure": {"cell": {"a": 5.751, "c": 10.728}, "sites": [["Li", "2a", 0, 0, 0], ["Cu", "4d", 0, 0.5, 0.25], ["As", "2b", 0, 0, 0.5], ["Se", "8i", 0.2364, 0.2364, 0.3672]], "relaxed_in": "r²SCAN", "starting_structure": "a calculated one from the Alexandria database"}, "ground_state": {"method": "r²SCAN", "program": "dft", "energy_above_hull_meV_per_atom": 11, "magnetic_order": "none"}, "notes_on_the_results": {"notes": ["By Löwdin's projections, Cu's d orbitals hold 9.77 electrons, and dxy + dx²−y² − (dxz + dyz)/2 − dz² is −0.04, with z along the axis of Vzz. These counts move charge from anions to cations, so they compare only between sites with like neighbours, and to about 0.03 electron. A positive imbalance makes Vzz more positive, but uneven p orbitals, which aren't counted, often outweigh it."]}, "run_times": {"this_property": ["r²SCAN single point with electric field gradients (8 atoms, 245 k-points): 15 s on 4 vCPUs (Intel Xeon).", "r²SCAN single point (8 atoms, 245 k-points): 21 s on 4 vCPUs (Intel Xeon).", "Together these used 2.4 vCPU-minutes."]}}